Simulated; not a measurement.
{"formula": "TaNi2", "space_group": "I4/mmm", "property": "Raman spectrum", "method": {"name": "harmonic modes at Γ, from force constants by perturbation theory in r²SCAN", "program": "The DFT code, with our own scripts for the modes and their symmetries", "known_error": "In our tests on 8 metals, half of 23 measured Raman lines were met within 2.1%, but three were 13 to 15% off."}, "notes": ["The lines' areas aren't calculated.", "The k-points can move a metal's low modes far: in our tests a denser mesh raised one by half in one metal, and made a large imaginary one real in another.", "Wavevectors q are in the reciprocal axes of the conventional cell.", "The values leave out spin–orbit coupling."], "caution": "Some of these results are doubtful; see the notes after them.", "values": {"lines_allowed_by_symmetry": 2, "strongest_line_cm-1": null, "strongest_line_percent_of_area": null, "strongest_line_efficiency_1e-9_per_cm_per_sr": null, "total_efficiency_1e-9_per_cm_per_sr": null, "lines": [{"frequency_cm-1": 205, "symmetry": "Eg", "kinetic_energy_and_motion": "Ni 100%"}, {"frequency_cm-1": 258, "symmetry": "A1g", "kinetic_energy_and_motion": "Ni 100%"}], "optical_modes_by_where_symmetry_allows_them": {"Raman": "A1g + Eg", "infrared": "A2u + Eu"}}, "structure": {"cell": {"a": 3.145, "c": 7.827}, "sites": [["Ta", "2a", 0, 0, 0], ["Ni", "4e", 0, 0, 0.3336]], "relaxed_in": "r²SCAN", "starting_structure": "a measured one from the Crystallography Open Database"}, "ground_state": {"method": "r²SCAN", "program": "dft", "energy_above_hull_meV_per_atom": 4, "magnetic_order": "none"}, "notes_on_the_results": {"notes": ["In r²SCAN the crystal has no gap, so any laser would be in resonance.", "Its harmonic spectrum, by frozen waves, has a mode of 10i cm⁻¹ at q = (1/2, 1/2, 0), so the crystal may distort at 0 K, and all of this is for the undistorted structure."]}, "run_times": {"this_property": ["r²SCAN DFPT Γ-point phonons with their ground state (3 atoms, 5,400 k-points): 2.7 min on 16 vCPUs (AMD EPYC)."]}}